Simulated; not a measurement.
{"formula": "RuSb2", "space_group": "Pnnm", "property": "sound speeds, the Debye temperature, and rough estimates of the thermal conductivity", "method": {"name": "Christoffel's equation for sound, starting from the crystal as relaxed in MS2", "program": "VASP 6.6.1", "run_in": "MS2", "by_quantity": ["Debye temperature, longitudinal speed of sound, transverse speed of sound: MS2, from the elastic constants"], "in_general": "The elastic constants, from strained cells in the ground state's own method, give the speeds and the Debye temperature. Cahill's model gives the conductivity of a glass, and Slack's formula a rough one for the crystal, with no scattering calculated and the anharmonicity guessed from Poisson's ratio. In our test on 51 measured crystals, with r²SCAN's elastic constants, Slack's was typically off by a factor of 2.6, either way. The ground state's own program gives the stresses. Our own scripts fit the elastic constants to them, and apply the published formulas."}, "values": {"longitudinal_sound_speed_of_a_polycrystal_in_km/s": 5.25, "shear_sound_speed_of_a_polycrystal_in_km/s": 3.13, "Debye_mean_of_the_sound_speeds_in_km/s": 3.42, "highest_sound_speed_in_any_direction_in_km/s": 5.91, "lowest_sound_speed_in_any_direction_in_km/s": 2.35, "acoustic_impedance_of_a_polycrystal_in_MRayl": 47.3, "Debye_temperature_from_the_elastic_constants_in_K": 368, "least_lattice_thermal_conductivity_at_300_K_by_Cahill's_model_in_W/(m_K)": 0.76, "lattice_thermal_conductivity_at_300_K_by_Slack's_formula_in_W/(m_K)": 27.1}, "structure": {"cell": {"a": 5.973, "b": 6.701, "c": 3.173}, "sites": [["Ru", "2a", 0, 0, 0], ["Sb", "4g", 0.1815, 0.3577, 0]], "relaxed_in": "MS2", "starting_structure": "a measured one from the Crystallography Open Database"}, "notes_on_the_results": {"notes": ["Sound, from the elastic constants by VASP's MS2: in a polycrystal 5.25 km/s lengthwise and 3.13 in shear, from a bulk modulus of 131 GPa, a shear modulus of 88.2 GPa and a density of 9.01 g/cm³. Its acoustic impedance is 47.3 MRayl.", "The three waves' speeds in km/s are 5.33, 3.70 and 3.33 along a; 5.84, 3.70 and 2.35 along b; 4.97, 3.33 and 2.35 along c. Over all directions they range from 2.35 to 5.91.", "Debye temperature: 368 K, from a mean speed of 3.42 km/s, which is over the single crystal's directions and weights the slowest waves most.", "Cahill's model gives 0.76 W/(m K) at 300 K for the conductivity that its lattice would have as a glass, which is roughly the least that it could have.", "Slack's formula gives 27 W/(m K) at 300 K, for 6 atoms in the primitive cell and a Grüneisen parameter of 1.39, which is only guessed from Poisson's ratio, 0.22. No scattering of phonons was calculated."]}, "run_times": {"this_calculation": ["The learned potential PET-OMat, finite-difference Hessian to precondition DFT's relaxation, 6 runs (6 atoms): 11 to 12 s each on 4 vCPUs (AMD EPYC), summing to 69 s.", "VASP, MS2 relaxation in a fixed cell for the elastic constants, 6 runs (6 atoms, 2,520 k-points): from 19 min (3 steps) to 41 min (5 steps) on 32 vCPUs (AMD EPYC), summing to 2.9 h.", "Together these used 93 vCPU-hours."]}}